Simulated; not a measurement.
{"formula": "Be2SeS", "space_group": "I-42d", "property": "point defect", "of": {"defect": "S on Se's site"}, "method": {"name": "HSE06 supercell at one k-point, with the atoms held where r²SCAN left them after a search in PBEsol, and corrected for its size", "program": "VASP 6.6.1, with our DFT code for the band gap and the permittivities, and pydefect 0.10.1 for the correction"}, "notes": ["VASP then ran HSE06 on one of the defect's structures and on the perfect cell, with the atoms held. Those are the states that were stable in r²SCAN or might become so, and the hybrid hasn't tested any other charge. The valence-band top is the perfect cell's highest level, moved by r²SCAN's step from its k-point to the true top, and the gap of 3.7 eV is HSE06's by our DFT code.", "An electron that might trap itself beside it wasn't sought. Only the nearest neighbours are listed, so longer bonds may be left out.", "The remaining notes are on the crystal's structure and ground state.", "The gap in r²SCAN is typically 20 to 30% too narrow, by our tests."], "caution": "Some of these results are doubtful; see the notes after them.", "structure": {"cell": {"a": 5.015, "c": 10.022}, "sites": [["Be", "8d", 0.268, 0.25, 0.125], ["Se", "4a", 0, 0, 0], ["S", "4b", 0, 0, 0.5]], "relaxed_in": "r²SCAN", "starting_structure": "a calculated one from the Alexandria database"}, "values": {"host_band_gap_eV": 3.7, "stable_charges": [0], "transition_levels": []}, "ground_state": {"method": "r²SCAN", "program": "our DFT code", "energy_above_hull_meV_per_atom": 10, "magnetic_order": "none"}, "notes_on_the_results": {"notes": ["Charges from +2 to −2 were calculated, in a supercell of 64 atoms whose images lie 10.0 Å apart. There, at one mean-value k-point, away from Γ, VASP relaxed 15 defect structures with PBEsol, and then, with r²SCAN, the best at each charge that the defect held. A relaxation stops, often at its first step in the second functional, once it is predicted to gain under 4 meV more in the first or 8 meV in the second, and that gain is counted. One that runs out of steps may have up to 50 meV left. The size correction (after Kumagai and Oba) uses a static permittivity of 7.3.", "The defect is neutral at every Fermi level, with no level found in the gap. No positive state was found to be stable in the gap. No negative state was found to be stable in the gap.", "Counting from the valence-band top, the study from r²SCAN's energies, in the same gap, has no level in the gap.", "At a charge of 0, it has 4 Be at 2.14 Å, where Se had 4 Be at 2.22 Å.", "HSE06 often makes so wide a gap too narrow, by a few tenths of an eV or, in the widest, by over 2 eV, so levels may lie further from one edge or both than is given, and one just inside the true gap may be missed."], "on_the_method": {"known_error": "This sort of defect wasn't checked systematically, but donors' levels deeper than 0.1 eV were 0.3 eV from measured ones on average, and anion vacancies' 0.5 eV."}}, "run_times": {"this_property": ["Our DFT code, r²SCAN single point (8 atoms, 75 k-points): 5 s on 4 vCPUs (Intel Xeon).", "Our DFT code, HSE06 single point with band energies (8 atoms, 75 k-points, bands at 1 k-point): 10 s on 16 vCPUs (AMD EPYC).", "Our DFT code, r²SCAN single point with band energies (8 atoms, 147 k-points, bands at 4 k-points): 6 s on 4 vCPUs (Intel Xeon).", "Our DFT code, r²SCAN DFPT Γ-point phonons, permittivity and Born charges with their ground state (8 atoms, 75 k-points, further k-points of its own for the field's response): 25 s on 4 vCPUs (AMD EPYC).", "pydefect, finite-size charge corrections, 12 runs: 2 to 4 s each on 4 vCPUs, summing to 33 s.", "Its runs, timed or not, include those on the perfect crystal, and the semilocal search for the defect's structures."]}}